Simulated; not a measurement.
{"formula": "Ce2C2Cl", "space_group": "C2/c", "property": "plasma frequency and Fermi velocity", "method": {"name": "r²SCAN", "program": "The DFT code and BoltzTraP2 26.3.1", "known_error": "In our tests on 28 metals, its plasma frequencies missed the measured ones by 13% in the median and were mostly too high, most of all in the magnets Fe and FeSn, at 1.7 and 2.6 times the measured."}, "notes": ["BoltzTraP2 interpolated the bands from 772 irreducible k-points. The sums over the Fermi surface are at 300 K, without spin–orbit coupling, averaged over magnetic domains. The plasma frequency is Drude's, unscreened. All electrons are taken to have one mean free path λ, which isn't calculated. Correlations that make electrons heavier are left out.", "These are the figures of the magnetic order that is given, and can change much with that order.", "Where Ce's 4f states lie at the Fermi level, their correlation can make the real velocity and plasma frequency far lower.", "The remaining notes are on the crystal's structure and ground state.", "r²SCAN leaves the 4f electron of trivalent Ce at the Fermi level, which can make an insulator a metal. A partly filled 4f shell has several states in r²SCAN, and a calculation can end in one that is up to 0.1 eV per atom above the lowest.", "r²SCAN can give a metal moments that are too large, or that the real one lacks, and can choose the wrong order."], "caution": "The crystal's structure or ground state is in some doubt; see the notes after the results.", "values": {"plasma_frequency_eV": 0.77, "rms_fermi_velocity_1e5_m_per_s": 0.98, "resistivity_times_mean_free_path_1e-16_ohm_m2": 99.9, "lowest_plasma_frequency_eV": 0.22, "highest_plasma_frequency_eV": 1.06, "resistivity_times_mean_free_path_along_best_axis_1e-16_ohm_m2": 60.5, "resistivity_times_mean_free_path_along_worst_axis_1e-16_ohm_m2": 626}, "structure": {"cell": {"a": 14.646, "b": 4.14, "c": 6.605, "beta": 100.94}, "sites": [["Ce", "8f", 0.1504, 0.1921, 0.1502], ["C", "8f", 0.2217, 0.3677, 0.5279], ["Cl", "4e", 0, 0.7063, 0.25]], "relaxed_in": "r²SCAN", "starting_structure": "a calculated one from the Materials Project"}, "ground_state": {"method": "r²SCAN", "program": "dft", "energy_above_hull_meV_per_atom": 0, "magnetic_order": "antiferromagnetic"}, "notes_on_the_results": {"notes": ["The plasma frequency is 1.06 eV along b, 0.78 along c and 0.22 normal to the bc plane, with a root mean square of 0.77. On their own k-mesh, these sums have 0.47 states per eV and atom at the Fermi level.", "The resistivity times λ is 60.5 × 10⁻¹⁶ Ω m² along b, 83.9 along c and 626 normal to the bc plane, with a harmonic mean of 99.9.", "The remaining notes are on the crystal's structure and ground state.", "One compound that might be among its lowest competing phases, Ce₁₈C₁₈Cl₁₁ (from the Materials Project, space group P-1, with 47 atoms in its primitive cell), went uncalculated, so the energy above the hull may be too low."]}, "run_times": {"this_property": ["r²SCAN single point with band energies, 6 runs (20 atoms, 280 k-points, spin-polarised): from 16 min (bands at 320 k-points) to 22 min (bands at 386 k-points) on 16 vCPUs (AMD EPYC), summing to 1.9 h.", "BoltzTraP2, band interpolation and Boltzmann transport, 3 runs (20 atoms, 20 bands): from 4 s (101 irreducible k-points) to 6 s (772 irreducible k-points) on 4 vCPUs (Intel Xeon), summing to 14 s.", "Together these used 30 vCPU-hours."]}}